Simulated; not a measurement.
{"formula": "Mg4V2O9", "space_group": "P-3c1", "property": "lattice thermal conductivity", "of": {"temperature_K": 600}, "method": {"name": "the phonons' Boltzmann equation with three-phonon, four-phonon and isotope scattering, and wave-like tunnelling between branches, on forces from r²SCAN", "program": "The DFT code, phono3py 4.13 and FourPhonon 1.3, with our own scripts for the force constants", "known_error": "In our test of r²SCAN near 300 K on 7 crystals with such strongly damped phonons, it was typically a factor of 1.4 from the measured value, and mostly too low."}, "notes": ["The crystal is taken as perfectly ordered, and any mixing of its elements on one kind of site, as in a solid solution, would usually lower the conductivity, and greatly if their masses differ widely.", "The conductivity is a mean over directions, for the perfect lattice as it is at 0 K, whether or not that survives to this temperature.", "The force constants were fitted to the forces in 48 randomly displaced supercells, with Born charges found by perturbation theory with r²SCAN.", "The strongest bonds set the cubic forces' share, which says little of a loosely held atom.", "The carriers' medians are weighted by the heat that each mode carries, and that of the free path needn't be the product of the other two. These medians follow whichever modes still carry the heat, so more scattering can raise them.", "Branches are counted from the lowest at each wavevector.", "The phonons' mesh has 147 wavevectors, and a listed mode's share of the heat is that of all its equivalent wavevectors together. The modes nearest Γ also stand for the longer waves that the mesh misses, so their shares, and those of the lowest frequencies, depend on the mesh. The four-phonon rates are sampled at random, so the lifetime and share of a mode that is scattered mostly that way can be far off.", "Tunnelling between branches is in the conductivity, and is left out of the shares of the heat and of the medians.", "The grains' walls are taken to scatter every phonon. The values by axis within one grain have the bulk crystal's tunnelling.", "An element's sites are numbered in the order in which the structure lists them.", "Wavevectors q are in the reciprocal axes of the conventional cell.", "The remaining notes are on the crystal's structure and ground state.", "In our tests on thirteen oxides of pentavalent V, the gap in r²SCAN was from 13% narrower than the measured one to 30% wider, and more often wider."], "caution": "Some of these results are doubtful; see the notes after them.", "values": {"conductivity_W_per_m_K": 2.8, "conductivity_by_axis_W_per_m_K": {"a": 2.7, "b": 2.7, "c": 2.9}, "isotopically_pure_conductivity_W_per_m_K": 2.8, "conductivity_in_100_nm_grains_W_per_m_K": 2.6, "conductivity_by_axis_within_one_100_nm_grain_W_per_m_K": {"a": 2.6, "b": 2.6, "c": 2.6}, "frequency_below_which_heat_is_carried_in_100_nm_grains_cm-1": {"50%": 98, "90%": 285}, "percent_of_heat_by_the_lowest_three_branches_in_100_nm_grains": 38, "lattice_thermal_diffusivity_mm2_per_s": 0.73, "isochoric_heat_capacity_MJ_per_m3_K": 3.82, "heat_carriers": {"median_free_path_nm": 8.0, "median_speed_km_per_s": 4.6, "median_lifetime_ps": 1.4, "percent_of_heat_capacity_that_carries_half_the_heat": 0.41}, "frequency_below_which_heat_is_carried_cm-1": {"50%": 97, "90%": 265}, "percent_of_heat_by_frequency_cm-1": {"0 to 100": 58, "100 to 150": 16, "150 to 200": 9, "200 to 250": 5, "250 to 300": 3, "300 to 350": 2, "350 to 400": 1, "over 400": 5}, "percent_of_heat_by_branch": {"1": 7, "2": 28, "3": 5, "4": 14, "5": 16, "6": 2, "7 to 90": 28}, "modes_that_carry_the_most_heat": [{"branch": 2, "at": "q = (1/7, 0, 0)", "equivalent_wavevectors": 6, "frequency_cm-1": 52, "speed_km_per_s": 4.8, "lifetime_ps": 6.5, "percent_of_heat": 10.6}, {"branch": 4, "at": "q = (1/7, 0, 0)", "equivalent_wavevectors": 6, "frequency_cm-1": 97, "speed_km_per_s": 8.4, "lifetime_ps": 1.8, "percent_of_heat": 8.7}, {"branch": 5, "at": "q = (0, 0, 1/3)", "equivalent_wavevectors": 2, "frequency_cm-1": 72, "speed_km_per_s": 8.7, "lifetime_ps": 5.5, "percent_of_heat": 7.8}, {"branch": 2, "at": "q = (1/7, 0, 1/3)", "equivalent_wavevectors": 6, "frequency_cm-1": 68, "speed_km_per_s": 5.6, "lifetime_ps": 3.7, "percent_of_heat": 6.6}, {"branch": 2, "at": "q = (0, 1/7, 1/3)", "equivalent_wavevectors": 6, "frequency_cm-1": 68, "speed_km_per_s": 4.7, "lifetime_ps": 4.5, "percent_of_heat": 5.7}, {"branch": 5, "at": "q = (1/7, 0, 1/3)", "equivalent_wavevectors": 6, "frequency_cm-1": 112, "speed_km_per_s": 6.8, "lifetime_ps": 1.2, "percent_of_heat": 3.3}, {"branch": 4, "at": "q = (0, 1/7, 1/3)", "equivalent_wavevectors": 6, "frequency_cm-1": 99, "speed_km_per_s": 6.3, "lifetime_ps": 1.1, "percent_of_heat": 2.5}, {"branch": 3, "at": "q = (0, 1/7, 1/3)", "equivalent_wavevectors": 6, "frequency_cm-1": 74, "speed_km_per_s": 4.6, "lifetime_ps": 1.9, "percent_of_heat": 2.3}], "heat_capacity_weighted_anharmonic_linewidth_percent_of_frequency": 6.7, "cubic_forces_at_classical_thermal_displacements_percent_of_harmonic": 21, "four_phonon_percent_of_heat_carrying_phonons_scattering": 24, "tunnelling_percent_of_conductivity": 43}, "structure": {"cell": {"a": 5.027, "c": 13.582}, "sites": [["Mg", "4d", "1/3", "2/3", 0.0201], ["Mg", "4d", "1/3", "2/3", 0.3073], ["V", "4c", 0, 0, 0.1448], ["O", "6f", 0.2824, 0, 0.25], ["O", "12g", 0.0303, 0.3304, 0.9133]], "relaxed_in": "r²SCAN", "starting_structure": "a calculated one from the Alexandria database"}, "ground_state": {"method": "r²SCAN", "program": "dft", "energy_above_hull_meV_per_atom": 70, "magnetic_order": "none"}, "notes_on_the_results": {"notes": ["The conductivity would be 22% higher without four-phonon scattering, and unchanged in the relaxation-time approximation.", "Our own correction for the longest sound waves, which phono3py's mesh samples poorly, gives 12% of the conductivity.", "Tunnelling isn't calculated again for the mean values without four-phonon scattering, with one isotope of each element and in grains, but is held at 1.2 W/(m K).", "By the fitted force constants, the lowest optical mode at Γ is 85 cm⁻¹, moving the atoms mostly perpendicular to c, with 46% of its kinetic energy on V, 27% on O (27% on O2) and 26% on Mg (24% on Mg1); and the lowest mode of the waves that double the cell, at A, is 46 cm⁻¹, moving the atoms mostly perpendicular to c, with 39% of its kinetic energy on O (27% on O2 and 12% on O1), 33% on V and 28% on Mg (15% on Mg1 and 12% on Mg2).", "At 600 K its phonons are strongly damped. Heat then also shifts their frequencies, which is left out, and can change the value by a third or more.", "A separate calculation of its harmonic spectrum, by frozen waves, found no imaginary mode at its own wavevectors."]}, "run_times": {"this_property": ["Drawing of randomly displaced supercells: 3 s on 4 vCPUs (AMD EPYC).", "r²SCAN single point, 48 runs: from 11 s (90 atoms, 4 k-points) to 51 s (150 atoms, 2×2×2 k-mesh) on 16 vCPUs (AMD EPYC), summing to 15 min.", "r²SCAN single point, 4 runs (90 atoms, 3 k-points): 23 to 26 s each on 4 vCPUs (AMD EPYC), summing to 98 s.", "r²SCAN DFPT permittivity and Born charges with their ground state (30 atoms, 54 k-points, further k-points of its own for the field's response): 25 s on 16 vCPUs (AMD EPYC).", "phono3py and FourPhonon, phonon Boltzmann transport with three-phonon scattering and randomly sampled four-phonon processes, after a fit of force constants to given forces (30 atoms, 147 three-phonon q-points): 5.7 min on 16 vCPUs (AMD EPYC).", "Together these used 5.8 vCPU-hours."]}}